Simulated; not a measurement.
{"material": "amorphous Ge₁₄Te₃₄Se₃₀S₂₂", "nominal_atomic_percent": {"Ge": 14.0, "S": 22.0, "Se": 30.0, "Te": 34.0}, "how_its_cells_were_made": "A learned potential (a NEP) cooled 6 melts of about 100 atoms (starting temperature 1200 K) at 0.7 K/ps, under 0.3 GPa, and another, PET-MAD, annealed them. VASP, in r²SCAN+rVV10 without spin, then relaxed each glass's atoms and volume at 0 K. The melts were cooled under a load, which was chosen to bring six trial glasses near their measured densities. So fast a quench leaves more disorder than a real glass has, and the composition may really crystallise or unmix.", "cell": "Number 4 of 6. One cell's values scatter about the glass's.", "atoms_in_the_cell": {"Ge": 14, "S": 22, "Se": 30, "Te": 34}, "structure": {"method": "A learned potential's quench, last relaxed in r²SCAN+rVV10 by our DFT code.", "cubic_cell_side_angstrom": 14.655, "positions_angstrom": {"Ge": [[13.46, 5.98, 6.6], [12.9, 0.35, 10.73], [0.98, 8.51, 10.56], [9.21, 3.65, 8.31], [2.33, 6.12, 11.83], [12.75, 3.15, 8.44], [3.37, 13.54, 11.74], [1.53, 1.19, 11.19], [14.39, 8.84, 4.9], [3.57, 2.28, 8.57], [11.43, 6.02, 9.87], [11.36, 12.71, 11.77], [11.62, 6.88, 3.7], [5.3, 11.35, 12.48]], "S": [[0.65, 7.9, 3.12], [12.98, 5.33, 4.53], [7.19, 8.54, 11.13], [11.01, 0.28, 11.93], [1.48, 4.36, 12.85], [9.52, 13.8, 4.41], [7.85, 4.88, 12.95], [1.69, 2.78, 9.67], [3.41, 3.77, 6.89], [3.1, 11.7, 12.96], [3.07, 9.43, 8.05], [13.1, 0.93, 8.6], [0.41, 7.55, 6.62], [1.76, 13.84, 10.21], [1.97, 10.32, 9.59], [14.43, 4.1, 7.31], [14.21, 1.41, 12.17], [13.19, 12.79, 10.5], [1.61, 8.09, 12.67], [14.57, 3.23, 1.0], [11.03, 3.39, 7.05], [2.53, 10.8, 2.23]], "Se": [[5.91, 0.61, 6.71], [8.76, 1.7, 9.59], [1.52, 3.16, 2.82], [12.05, 6.5, 1.34], [8.94, 8.79, 1.88], [4.29, 11.01, 7.29], [7.74, 11.55, 6.26], [11.9, 11.64, 13.84], [3.16, 0.95, 12.89], [9.42, 11.78, 10.78], [5.51, 13.09, 10.82], [8.84, 3.01, 13.6], [12.05, 9.07, 4.48], [6.11, 12.11, 14.59], [13.41, 9.26, 10.24], [3.93, 14.65, 7.94], [5.2, 9.03, 11.95], [12.32, 8.69, 0.61], [5.46, 2.67, 9.9], [9.36, 6.51, 4.27], [4.69, 5.82, 12.03], [9.12, 11.19, 2.04], [4.06, 13.73, 4.0], [7.59, 4.27, 6.73], [0.31, 11.14, 5.21], [5.86, 1.29, 0.97], [1.64, 6.47, 9.57], [12.72, 4.15, 10.55], [11.58, 6.94, 7.69], [9.15, 5.37, 9.96]], "Te": [[11.1, 11.89, 6.99], [13.88, 11.68, 7.45], [5.23, 8.58, 1.53], [11.51, 0.45, 1.17], [4.61, 9.48, 4.08], [8.85, 8.94, 5.28], [14.47, 1.45, 3.81], [5.28, 5.18, 9.65], [7.76, 0.26, 2.6], [8.14, 2.37, 5.0], [6.33, 7.81, 5.52], [8.76, 3.58, 2.57], [11.71, 13.61, 3.49], [8.1, 14.57, 7.89], [1.47, 0.36, 5.74], [3.51, 2.36, 4.89], [11.96, 7.79, 11.73], [14.61, 14.04, 1.47], [7.14, 6.2, 0.22], [3.16, 6.85, 0.97], [4.55, 4.42, 1.02], [6.7, 8.06, 8.7], [10.35, 10.2, 9.02], [8.63, 12.3, 14.49], [0.12, 9.55, 1.37], [6.77, 10.83, 8.42], [5.31, 4.46, 3.64], [6.29, 12.65, 3.32], [14.61, 5.33, 14.58], [7.07, 1.21, 13.4], [2.81, 13.07, 1.77], [11.42, 3.03, 2.19], [8.84, 8.39, 14.04], [14.43, 12.04, 13.89]]}}, "density": {"method": "The volume that VASP's r²SCAN+rVV10 gave after the learned potential's quench.", "known_error": "It was about 4% under the measured density in 32 chalcogenide glasses and films.", "g_per_cm3": 4.45}, "thermal_conductivity": {"method": "Calculated by the harmonic theory of Allen and Feldman, in r²SCAN+rVV10 without spin, by our plane-wave PAW DFT code. That relaxed the cell's atoms again at its volume, to 0.003 eV/Å, and found its force constants by perturbation theory, at 300 eV and Γ. They were interpolated to 4×4×4 wavevectors. The long-ranged forces of the Born charges are left out in this cell, where the filled and empty levels at that k-point, which may be a defect's, lie within 0.5 eV, and the levels there are smeared by 0.05 eV. A mode's diffusivity sums its couplings to the others by the heat flux, and we gave that sum's delta function a Gaussian's standard deviation of 0.36 meV, which is four spacings of the lower half of the modes. The modes have Bose–Einstein statistics, and the structure is frozen at every temperature. Anharmonicity, the long free paths of sound waves, any electrons' heat and a film's interfaces are left out.", "known_error": "It usually reads low, and it failed its check on changes. For about 35 chalcogenide glasses and films at room temperature, it gave a median of about 0.75 of the measured value, and 0.6 to 1.15 for eight in ten. Most bulk selenides read about 0.7, as did Ge₂Sb₂Te₅, the best-measured film, while one laboratory's films and two Te-rich glasses mostly read high. It followed the changes among bulk Ge–Ga–Se glasses, but among like tellurides it did worse than assuming none. Other temperatures are unchecked, and many such glasses soften or crystallise below 600 K.", "at_300_k_w_per_m_k": 0.135, "along_x_y_and_z_at_300_k_w_per_m_k": [0.14, 0.136, 0.129], "by_temperature_w_per_m_k": {"100 K": 0.127, "150 K": 0.132, "200 K": 0.134, "250 K": 0.134, "300 K": 0.135, "400 K": 0.136, "500 K": 0.136, "600 K": 0.136}}, "run_times": ["r²SCAN+rVV10 relaxation, perturbation theory and Allen–Feldman sums in our DFT code (100 atoms): 876 s on 16 vCPUs (AMD EPYC)."]}